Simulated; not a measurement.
{"formula": "Tb6Dy3Tm2Th", "space_group": "C2/m", "property": "magnetic ground state among collinear orders", "method": {"name": "r²SCAN", "program": "our DFT code", "known_error": "On metals with no moment on V to Ni or in an f shell in our tests, it told rightly whether a magnet has a net moment or is an antiferromagnet in 4 of 7, gave moments to 7 of 18 that have no magnetic order, and made weak magnets' moments several times too large. Its competing phases and elements may have used any of our builds. Put on one zero, their energies agreed within 0.13 meV per atom in nine of ten, but about one magnetic run in fifty ended in another state."}, "notes": ["The moments are spins alone, and a site's is that within a sphere whose radius is about 0.4 of its atom's shortest bond.", "A label such as Tb1 counts that element's sites, in the structure's order.", "Tb, Dy and Tm are calculated as trivalent, with their 4f electrons held in the core, so those moments and levels are left out. Their PAW files are pslibrary's, regenerated with an added f projector that was set by agreement with VASP.", "The runs with spin–orbit coupling and without it were VASP's, in r²SCAN, since our DFT code can't add it with our PAW files that hold 4f electrons in the core."], "caution": "Some of these results are doubtful; see the notes after them.", "values": {"magnetic_order_without_4f_moments": "antiferromagnetic", "kind_of_order_is_decided_in_this_method": true, "net_moment_without_4f_moments_μB_per_formula_unit": 0.0, "site_moments_without_4f_moments_μB": {"Tb1": [0.05, -0.05], "Tb2": [0.05, -0.05], "Dy1": [0.2, -0.2], "Dy2": [0.2, -0.2]}, "list_of_orders": [{"order": "the ground state's order (spins opposed in all of the Dy2–Dy2 pairs at 11.77 Å)", "energy_meV_per_magnetic_atom": -12.1}, {"order": "no moments", "energy_meV_per_magnetic_atom": 0}]}, "structure": {"cell": {"a": 6.142, "b": 10.653, "c": 11.822, "beta": 100.06}, "sites": [["Tb", "4i", 0.251, 0, 0.7476], ["Tb", "8j", 0.2487, 0.334, 0.748], ["Dy", "2a", 0, 0, 0], ["Dy", "4g", 0, 0.333, 0], ["Tm", "4h", 0, 0.1672, 0.5], ["Th", "2d", 0, 0.5, 0.5]], "relaxed_in": "r²SCAN", "starting_structure": "a calculated one from the Alexandria database"}, "ground_state": {"method": "r²SCAN", "program": "our DFT code", "energy_above_hull_meV_per_atom": 47}, "notes_on_the_results": {"notes": ["By their coarse meshes of k-points, the list's energies can be several meV off.", "Its only moments lie outside the 4f shells of Tb, Dy and Tm. The real crystal's order would be set by the 4f moments, which are left out.", "Spins are parallel out to 10.65 Å, and opposed in all of the Dy1–Dy2 pairs at 11.82 Å and in all of the Dy2–Dy2 pairs at 11.82 Å. The spins form alternating (001) layers, 11.6 Å apart. Only some starts reach its moments, and DFT often gives such a metal moments that the real one lacks, so this one's may not be real. In the real crystal, ordered 4f spins can induce such weak moments, and set their order.", "This is the lowest state found from 13 collinear starts. The list's distances and energies, per Dy, are from rougher runs with fewer k-points, on the structure relaxed from parallel spins. With the two compared states relaxed and with the full k-points, this state lies 15.3 meV per Dy below the state without moments.", "Its bands and formation energy have no values with spin–orbit coupling, since the run with it ended with other moments than the run without, which may or may not be the coupling's doing.", "The sizes of their spin moments in μB with the coupling, and in brackets without it, are: Dy 0.08 (0.22).", "Its lanthanide's own metal may have a lower magnetic order or stacking than we have counted, which could raise the energy above the hull slightly."]}}